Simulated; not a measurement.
{"material": "amorphous SiO₂/largely crystalline HfO₂ with an oxide layer of 50% Ce and 50% Te", "family": "dipole layers between amorphous silica and largely crystalline hafnia", "design": {"dopant": "Ce", "codopant": "Te", "share": 50}, "added_cations_1e14_per_cm2": {"Ce": 3.63, "Te": 3.63}, "method": "Learned potentials made this structure. NEP89 quenched the two films, and PET-MAD relaxed them, and then, with every mass set to 25 u, melted the middle of the stack at 5000 K, held it at 3200 K for 4.5 ps, cooled it to 1400 K in 9 ps and then to 100 K, and relaxed it. r²SCAN at 500 eV (PAW, Γ point, dipole correction) then relaxed it for up to 12 steps, towards 0.12 eV/Å. Atoms tagged 0 stayed where the potentials put them, and those tagged 2 moved as one body. The undoped stacks' and crystalline oxides' values were calculated beforehand in the DFT code, with the same PAW files. A threshold shift is the vacuum step of a blank, which is the same stack with a layer of HfO₂, less this stack's.", "check_against_measurements": "This method missed its check: for six elements, differences between mean shifts were 0.32 V off, where 0.25 was allowed and predicting no change gives 0.44. That supports a large change's direction, and not its size. The other quantities are unchecked. No measured shift was compared for Ce. No measured shift was compared for Te.", "limits": "There is no silicon channel, gate metal or fixed charge, and the layer was put at the interface by hand. The potentials have no explicit long-range electrostatics. PET-MAD's energies favour large dipoles more than r²SCAN's do, so it probably exaggerates differences between layers. The slab's free faces can set its gap. The melt's height is fixed by an assumed volume for each oxide, which the added thickness mostly repeats.", "note": "This is one small glass. Its step scatters from glass to glass by 0.6 to 1.2 V, depending on the layer, so only the mean of many is a prediction. A state's shares are as the DFT code divides it among the atoms, and another division would give other shares.", "zero_of_the_shifts": "The blank only adds HfO₂ to HfO₂, which should shift nothing, yet its vacuum step lies 0.26 ± 0.05 V from that of the stack with no layer, for an unknown cause. So the zero of these shifts is unsure by about that much, and those from the blank were mostly more negative than the measured ones.", "threshold_shift_of_all_cells_V": {"mean": -0.607, "standard_error": 0.07, "cells": 121, "mean_from_the_stack_with_no_layer": -0.352}, "r2SCAN": {"vacuum_step_hafnia_less_silica_eV": -1.142, "slab_gap_eV": 1.859, "highest_filled_state_shares": {"O": 0.91, "Si": 0.0, "Hf": 0.02, "Ce": 0.06, "Te": 0.0}, "lowest_empty_state_shares": {"O": 0.05, "Si": 0.0, "Hf": 0.0, "Ce": 0.95, "Te": 0.0}, "threshold_shift_V": -0.535, "largest_force_left_eV_per_angstrom": 0.099, "dopants": {"Ce": {"effective_coordination_number": 5.23, "oxygen_bond_angstrom": 2.244, "share_of_its_oxygens_on_Si": 0.11, "share_of_its_oxygens_on_Hf": 0.72}, "Te": {"effective_coordination_number": 3.11, "oxygen_bond_angstrom": 1.903, "share_of_its_oxygens_on_Si": 0.42, "share_of_its_oxygens_on_Hf": 0.33}}, "Si_O_Si_bridges": 44, "oxygens_on_one_Si": 8, "O_O_bonds": 0}, "structure_from_the_learned_potentials": {"cell_angstrom": [10.5, 10.5, 30.0], "elements": "O O O O Si O O Si Si Si O O Si O O O O Si Si O O O O O Si Si O Si O O O O O Si Si Si O Si Si Si Si O O O O O O Si O O O O O O O O O O Si Si Si O O Si O O Si O O O Si O O O Hf O O Hf O O O Hf O O Hf O Hf Hf O O O O Hf Hf Hf O O O Hf Hf O O O O O O O Hf Hf Hf Hf O O Hf Hf O O O O Hf O O Hf Hf O Hf O Hf O O O Hf O O O O O O Hf O O O O O Ce O O O O O Te O Ce O O Te Ce O O O O O O Te O Ce Te O", "tags": "010010111110011101101110100110101000000001110010011010100001000001101110212112121222212221121112211222222211111112221111121121121212121222221211111111111111111111111111", "positions_angstrom": [[6.782, 2.084, 7.578], [7.778, 7.018, 13.304], [2.41, 1.189, 8.376], [6.141, 0.869, 5.339], [1.298, 4.766, 12.383], [6.708, 7.78, 6.607], [5.796, 7.811, 11.842], [10.326, 0.847, 11.586], [10.39, 5.166, 9.876], [7.285, 8.328, 12.457], [7.087, 3.561, 18.398], [4.824, 8.987, 5.459], [7.979, 6.825, 7.025], [2.474, 3.944, 17.056], [4.614, 6.118, 10.028], [9.812, 6.59, 10.384], [10.348, 5.186, 8.26], [2.385, 0.47, 9.825], [8.413, 7.286, 9.97], [9.706, 1.882, 7.981], [1.208, 1.013, 10.777], [0.7, 9.896, 15.345], [7.185, 6.235, 10.225], [5.014, 4.557, 7.775], [4.785, 2.102, 10.554], [10.426, 5.354, 6.645], [1.465, 5.712, 6.193], [9.21, 3.576, 11.962], [2.152, 9.404, 9.424], [2.702, 5.34, 8.471], [9.424, 3.946, 10.394], [10.083, 3.88, 6.088], [9.856, 2.158, 12.375], [9.359, 0.531, 8.815], [7.016, 2.098, 5.965], [4.957, 0.007, 6.067], [5.346, 5.989, 5.517], [6.513, 0.741, 8.435], [1.21, 9.049, 8.099], [5.143, 7.518, 6.127], [9.977, 2.309, 6.434], [8.16, 8.496, 11.04], [10.461, 10.177, 12.713], [10.191, 4.62, 12.788], [9.336, 6.486, 6.15], [7.905, 10.429, 8.454], [3.706, 0.899, 10.629], [2.366, 6.455, 7.344], [0.948, 1.643, 6.099], [7.202, 9.611, 13.421], [6.048, 1.363, 9.852], [7.331, 5.355, 7.214], [2.236, 0.653, 13.542], [8.602, 1.874, 5.625], [4.165, 3.462, 9.886], [1.222, 7.476, 7.889], [6.362, 3.542, 5.565], [3.753, 7.246, 6.99], [2.174, 0.802, 6.779], [5.813, 6.37, 11.084], [5.979, 4.816, 6.495], [10.334, 9.829, 8.374], [5.356, 10.391, 7.664], [4.13, 4.898, 9.092], [1.809, 9.721, 6.751], [1.276, 4.974, 10.761], [6.095, 3.731, 12.738], [3.577, 0.885, 5.959], [9.249, 0.671, 10.411], [5.651, 5.224, 12.225], [1.151, 9.925, 13.778], [8.545, 7.534, 8.345], [7.631, 5.617, 22.835], [3.597, 4.504, 19.528], [2.379, 6.736, 23.132], [2.492, 7.215, 21.005], [4.597, 1.999, 18.709], [9.381, 1.485, 23.133], [9.334, 7.061, 21.069], [7.629, 8.143, 22.643], [7.553, 6.82, 18.783], [4.129, 4.153, 24.232], [4.121, 2.896, 22.649], [5.88, 8.109, 24.594], [2.379, 1.488, 23.133], [0.933, 5.539, 19.956], [5.882, 6.735, 23.126], [4.129, 9.402, 24.23], [2.382, 5.302, 24.661], [8.772, 9.066, 19.197], [3.825, 9.692, 19.266], [0.626, 8.143, 22.645], [7.562, 7.988, 20.495], [0.722, 0.923, 20.159], [4.147, 2.831, 20.456], [5.883, 5.301, 24.655], [0.628, 2.894, 22.65], [4.128, 6.948, 18.706], [1.096, 2.558, 17.273], [5.881, 1.485, 23.131], [9.38, 2.858, 24.603], [2.377, 8.11, 24.601], [5.88, 0.049, 24.658], [2.381, 0.051, 24.659], [4.129, 0.37, 22.839], [7.629, 2.893, 22.647], [5.769, 1.542, 21.012], [9.04, 7.603, 17.672], [7.48, 2.816, 20.363], [0.18, 3.962, 20.789], [5.53, 0.278, 19.153], [5.754, 5.088, 16.677], [5.877, 4.031, 20.647], [0.63, 9.398, 24.23], [7.63, 9.398, 24.228], [9.381, 0.048, 24.66], [10.145, 4.005, 17.158], [6.056, 9.301, 20.487], [8.858, 4.279, 20.48], [6.842, 9.955, 15.436], [0.897, 2.638, 15.126], [7.631, 0.368, 22.841], [4.232, 8.12, 20.385], [8.596, 0.201, 17.857], [9.379, 8.107, 24.598], [0.621, 7.656, 20.389], [5.657, 1.091, 15.319], [7.632, 4.151, 24.228], [5.869, 6.825, 20.927], [9.379, 5.3, 24.657], [0.052, 0.832, 18.15], [0.631, 4.15, 24.234], [2.438, 1.642, 21.017], [5.879, 2.861, 24.599], [2.002, 5.87, 13.293], [0.631, 0.367, 22.84], [0.632, 5.615, 22.841], [2.379, 2.86, 24.605], [9.382, 6.734, 23.128], [4.121, 8.145, 22.645], [9.583, 1.722, 20.998], [4.129, 5.619, 22.84], [7.558, 1.14, 19.238], [1.857, 6.828, 15.944], [6.661, 6.118, 14.943], [8.83, 6.306, 16.134], [8.634, 9.131, 16.487], [8.199, 4.03, 15.128], [1.024, 9.542, 20.168], [6.424, 10.105, 17.519], [2.555, 2.374, 14.28], [1.8, 8.482, 13.396], [2.342, 5.682, 18.206], [0.984, 2.893, 19.305], [5.24, 2.546, 12.046], [2.878, 7.288, 14.464], [5.82, 5.326, 18.877], [7.664, 3.597, 12.347], [8.095, 1.191, 16.177], [0.4, 7.431, 18.333], [2.072, 3.328, 12.678], [3.35, 9.09, 15.555], [6.156, 8.002, 15.49], [2.055, 9.706, 16.771], [5.785, 3.83, 14.305], [6.474, 2.732, 16.303], [9.856, 4.808, 15.474], [2.467, 1.043, 16.675]]}, "structure_after_r2SCAN": {"cell_angstrom": [10.5, 10.5, 30.0], "elements": "O O O O Si O O Si Si Si O O Si O O O O Si Si O O O O O Si Si O Si O O O O O Si Si Si O Si Si Si Si O O O O O O Si O O O O O O O O O O Si Si Si O O Si O O Si O O O Si O O O Hf O O Hf O O O Hf O O Hf O Hf Hf O O O O Hf Hf Hf O O O Hf Hf O O O O O O O Hf Hf Hf Hf O O Hf Hf O O O O Hf O O Hf Hf O Hf O Hf O O O Hf O O O O O O Hf O O O O O Ce O O O O O Te O Ce O O Te Ce O O O O O O Te O Ce Te O", "tags": "010010111110011101101110100110101000000001110010011010100001000001101110212112121222212221121112211222222211111112221111121121121212121222221211111111111111111111111111", "positions_angstrom": [[6.782, 2.084, 7.578], [7.855, 7.059, 13.196], [2.41, 1.189, 8.376], [6.141, 0.869, 5.339], [1.38, 4.773, 12.309], [6.708, 7.78, 6.607], [5.811, 7.817, 11.805], [10.33, 0.85, 11.574], [10.409, 5.169, 9.867], [7.312, 8.357, 12.37], [7.36, 3.762, 18.204], [4.824, 8.987, 5.459], [7.979, 6.825, 7.025], [2.621, 4.059, 16.802], [4.616, 6.125, 10.017], [9.811, 6.579, 10.389], [10.348, 5.186, 8.26], [2.386, 0.47, 9.822], [8.423, 7.274, 9.953], [9.706, 1.882, 7.981], [1.196, 1.03, 10.744], [0.913, 9.911, 15.277], [7.196, 6.222, 10.201], [5.014, 4.557, 7.775], [4.786, 2.104, 10.544], [10.426, 5.354, 6.645], [1.465, 5.712, 6.193], [9.259, 3.577, 11.944], [2.156, 9.403, 9.422], [2.702, 5.34, 8.471], [9.476, 3.923, 10.373], [10.083, 3.88, 6.088], [9.87, 2.154, 12.383], [9.359, 0.531, 8.815], [7.016, 2.098, 5.965], [4.957, 0.007, 6.067], [5.346, 5.989, 5.517], [6.513, 0.741, 8.435], [1.21, 9.049, 8.099], [5.143, 7.518, 6.127], [9.977, 2.309, 6.434], [8.16, 8.527, 10.951], [10.503, 10.178, 12.692], [10.275, 4.621, 12.731], [9.336, 6.486, 6.15], [7.905, 10.429, 8.454], [3.704, 0.906, 10.631], [2.366, 6.455, 7.344], [0.948, 1.643, 6.099], [7.237, 9.673, 13.276], [6.046, 1.365, 9.846], [7.331, 5.355, 7.214], [2.331, 0.655, 13.379], [8.602, 1.874, 5.625], [4.166, 3.464, 9.882], [1.222, 7.476, 7.889], [6.362, 3.542, 5.565], [3.753, 7.246, 6.99], [2.174, 0.802, 6.779], [5.83, 6.374, 11.058], [5.979, 4.816, 6.495], [10.334, 9.829, 8.374], [5.356, 10.391, 7.664], [4.13, 4.898, 9.092], [1.809, 9.721, 6.751], [1.321, 5.016, 10.7], [6.141, 3.736, 12.7], [3.577, 0.885, 5.959], [9.239, 0.68, 10.41], [5.678, 5.229, 12.201], [1.258, 9.936, 13.684], [8.545, 7.534, 8.345], [7.887, 5.756, 22.582], [3.874, 4.618, 19.253], [2.635, 6.875, 22.879], [2.736, 7.353, 20.754], [4.926, 2.155, 18.434], [9.637, 1.623, 22.88], [9.589, 7.205, 20.818], [7.885, 8.282, 22.39], [7.795, 6.984, 18.559], [4.385, 4.291, 23.979], [4.377, 3.035, 22.396], [6.135, 8.248, 24.342], [2.635, 1.626, 22.88], [1.199, 5.678, 19.68], [6.137, 6.874, 22.874], [4.384, 9.54, 23.977], [2.638, 5.441, 24.409], [9.036, 9.211, 18.961], [4.065, 9.847, 19.042], [0.882, 8.281, 22.393], [7.822, 8.148, 20.256], [0.964, 1.042, 19.964], [4.42, 2.958, 20.199], [6.138, 5.439, 24.403], [0.883, 3.032, 22.398], [4.369, 7.107, 18.493], [1.306, 2.619, 17.075], [6.136, 1.624, 22.879], [9.636, 2.996, 24.351], [2.633, 8.248, 24.348], [6.135, 0.188, 24.406], [2.636, 0.19, 24.407], [4.385, 0.509, 22.587], [7.885, 3.032, 22.395], [6.028, 1.662, 20.761], [9.275, 7.738, 17.438], [7.758, 2.96, 20.114], [0.465, 4.116, 20.545], [5.791, 0.394, 18.957], [5.8, 5.178, 16.538], [6.13, 4.149, 20.445], [0.885, 9.537, 23.978], [7.886, 9.536, 23.976], [9.636, 0.186, 24.407], [10.237, 3.924, 16.992], [6.302, 9.446, 20.293], [9.144, 4.412, 20.26], [6.951, 9.998, 15.291], [1.064, 2.622, 14.952], [7.886, 0.507, 22.589], [4.475, 8.272, 20.167], [8.839, 0.324, 17.596], [9.635, 8.245, 24.345], [0.871, 7.789, 20.126], [5.723, 1.095, 15.26], [7.887, 4.29, 23.975], [6.123, 6.974, 20.686], [9.634, 5.439, 24.405], [0.278, 0.932, 17.955], [0.886, 4.288, 23.982], [2.712, 1.763, 20.769], [6.134, 2.999, 24.347], [2.118, 5.854, 13.225], [0.886, 0.505, 22.588], [0.888, 5.754, 22.589], [2.634, 2.999, 24.352], [9.637, 6.873, 22.876], [4.377, 8.284, 22.393], [9.8, 1.828, 20.756], [4.384, 5.758, 22.588], [7.801, 1.314, 18.933], [2.142, 6.871, 15.774], [6.748, 6.145, 14.835], [8.985, 6.336, 16.016], [8.827, 9.228, 16.236], [8.277, 4.089, 15.009], [1.3, 9.669, 19.893], [6.678, 10.125, 17.378], [2.702, 2.366, 14.093], [1.879, 8.488, 13.259], [2.631, 5.814, 17.938], [1.259, 2.998, 19.092], [5.266, 2.551, 12.029], [3.052, 7.337, 14.24], [6.083, 5.498, 18.71], [7.702, 3.621, 12.289], [8.204, 1.286, 15.956], [0.646, 7.562, 18.067], [2.152, 3.326, 12.528], [3.558, 9.154, 15.305], [6.284, 8.049, 15.381], [2.356, 9.765, 16.611], [5.848, 3.823, 14.265], [6.544, 2.756, 16.239], [9.942, 4.811, 15.364], [2.709, 1.108, 16.493]]}, "run_times": ["melt and quench of 2 cells with the learned potential PET-MAD, 64 runs (168 atoms): 3,313 to 7,117 s each on 4 vCPUs (AMD EPYC).", "r²SCAN relaxation, 127 runs (168 atoms): 425 to 18,325 s each on 16 vCPUs (AMD EPYC, Intel Xeon).", "HSE06 single point, 4 runs (168 atoms): 764 to 3,109 s each on 16 vCPUs (AMD EPYC, Intel Xeon)."]}